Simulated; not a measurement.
{"formula": "YbB6", "space_group": "Pm-3m", "property": "sound speeds, the Debye temperature, and rough estimates of the thermal conductivity", "method": {"name": "Christoffel's equation for sound, starting from the crystal as relaxed in RPBE", "program": "dft", "run_in": "RPBE", "by_quantity": ["Debye temperature, longitudinal speed of sound, transverse speed of sound: RPBE, from the elastic constants"], "in_general": "The elastic constants, from strained cells in the ground state's own method, give the speeds and the Debye temperature. Cahill's model gives the conductivity of a glass, and Slack's formula a rough one for the crystal, with no scattering calculated and the anharmonicity guessed from Poisson's ratio. In our test on 51 measured crystals, with r²SCAN's elastic constants, Slack's was typically off by a factor of 2.6, either way. The ground state's own program gives the stresses. Our own scripts fit the elastic constants to them, and apply the published formulas."}, "structure": {"cell": {"a": 4.156}, "sites": [["Yb", "1a", 0, 0, 0], ["B", "6f", 0.2007, 0.5, 0.5]], "relaxed_in": "RPBE", "starting_structure": "a calculated one from the Materials Project"}, "values": {"longitudinal_sound_speed_of_a_polycrystal_in_km/s": 6.78, "shear_sound_speed_of_a_polycrystal_in_km/s": 3.81, "Debye_mean_of_the_sound_speeds_in_km/s": 3.87, "highest_sound_speed_in_any_direction_in_km/s": 8.76, "lowest_sound_speed_in_any_direction_in_km/s": 2.59, "acoustic_impedance_of_a_polycrystal_in_MRayl": 37.3, "Debye_temperature_from_the_elastic_constants_in_K": 531, "least_lattice_thermal_conductivity_at_300_K_by_Cahill's_model_in_W/(m_K)": 1.35, "lattice_thermal_conductivity_at_300_K_by_Slack's_formula_in_W/(m_K)": null}, "notes_on_the_results": {"notes": ["Sound, from the elastic constants by the DFT code's RPBE: in a polycrystal 6.78 km/s lengthwise and 3.81 in shear, from a bulk modulus of 147 GPa, a shear modulus of 79.9 GPa and a density of 5.50 g/cm³. Its acoustic impedance is 37.3 MRayl.", "The three waves' speeds in km/s are 8.76, 2.59 and 2.59 along a. Over all directions they range from 2.59 to 8.76.", "Debye temperature: 531 K, from a mean speed of 3.87 km/s, which is over the single crystal's directions and weights the slowest waves most.", "Cahill's model gives 1.35 W/(m K) at 300 K for the conductivity that its lattice would have as a glass, which is roughly the least that it could have.", "In RPBE it is a metal, whose electrons carry and scatter heat, so Slack's estimate is left out."]}, "run_times": {"this_calculation": ["RPBE relaxation in a fixed cell for the elastic constants, 2 runs (7 atoms, 16×16×16 k-mesh, 5 steps): 23 to 35 s each on 16 vCPUs (AMD EPYC)."]}}